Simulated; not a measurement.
{"defect": "In in place of As (an antisite)", "place": "8.2 Å into the InAs from interface 1, the upper cation-terminated (001) face of InAs under HfO₂", "stack": "HfO₂ on In-terminated InAs(001)", "series": ["In on the As site of InAs in a stack of HfO₂ on In-terminated InAs(001), by its depth at interface 2, the lower cation-terminated (001) face of InAs under HfO₂"], "model": "The clean cell has 227 atoms and is 12.2 × 12.2 Å in the plane. It repeats 16 Å of InAs and 12 Å of amorphous HfO₂, with no vacuum. The cell is a periodic stack of 16 Å of InAs(001), at its own r²SCAN lattice in the plane, and 12 Å of amorphous HfO₂, of about 9.9 g/cm³. The channel's two faces have 35 In–O and 2 In–H bonds. The film has just enough oxygen to close every shell. The learned potentials NEP89 and PET-MAD melted the film and cooled it over about 160 ps, with restraints that kept the faces' chosen bonds, the layers and a small dipole, and kept it from crystallising. It was chosen from several such quenches for a clean gap and a weak field in the channel, in r²SCAN. r²SCAN made and undid 24 defects in it, to let it settle, and relaxed its atoms and its period. A real interface has many local structures, and this is only one model.", "method": "Plane-wave PAW DFT in our DFT code, with waves that fade out about a cutoff of 510 eV and end at 561, the one k-point (¼, ¼, ¼) and 0.01 eV of Gaussian smearing. The meta-GGA r²SCAN and the screened hybrid HSE06 each relaxed all the atoms, at a fixed lattice. The learned potential PET-MAD, which knows no charge, relaxed 46 starts near this site and proposed 10 forms. Rough neutral single points, and then the relaxed states' orbitals, suggested which charges could be stable with the Fermi level between about -0.3 and 1.1 eV on HSE06's scale below. No charge past ±4 was tried, nor past ±2 in a cell that differs from the clean one only by an O atom or an added H. r²SCAN relaxed the likeliest forms, and some that were built by rule, with the charge +4, +3, +2, +1, 0, −1 or −2. In each charge that it held, it also relaxed any new form among the lowest two that another learned potential found from those forms and 32 or more distortions. That search had two rounds, whose starts and forms are counted together, repeats included. The second had more and other distortions, and handed up to twice as many forms to r²SCAN. HSE06 relaxed the lowest of them and further starts, with the charge +4, +3, +2, +1, 0, −1 or −2. Each charge's lowest state was then solved again, in every functional, with a free spin and a search for lower electronic states. A charge counts only if it stays at the defect. Its periodic images are removed by this study's own solution of Komsa and Pasquarello's model, with a Gaussian charge and a fitted dipole between layers of calculated permittivity, lined up at the far atoms. As a check, HSE06 relaxed each state again in a cell of twice the area, without that search. A layer's band edges are calculated apart, in the same functional on a k-mesh, and lined up by the potential at its inner atoms. They are the bulk material's, and lack a thin layer's confinement, though a monolayer's are those of the lone sheet. A crystal's have r²SCAN's shift from spin–orbit coupling, which nothing else has, and a glass's lie in the tails of its bands. No energy has vibrations or temperature.", "known_errors": "Against 10 measured levels of dangling bonds at Si and SiC under SiO₂, HSE06 was 0.58 eV off on average (28% of the gap). That failed our check, as it did no better between like cases than predicting no change. On Si its +1/0 levels were on average 0.31 eV too low (28%), and its 0/−1 levels 0.13 eV too high (12%). On SiC those of a C adatom over a second-layer C, which may not be the measured centre, were 2.01 eV too high (62%). Against 46 measured levels of main-group defects in bulk crystals, placed in the middle of such stacks' channels, HSE06 gave a value for 43, and was 0.13 eV off on average (7% of the gap). That missed our marks, but beat predicting no change between like cases. Against 24 measured levels of transition metals placed likewise, HSE06 was 0.18 eV off on average (13% of the gap). That passed our check. Against 9 measured levels in insulators, which are less surely assigned, HSE06 gave a value for 7, and was 0.54 eV off on average (8% of the insulator's calculated gap), mostly too low. That missed our marks, but beat predicting no change between like cases. Against 36 measured valence offsets at insulators, HSE06 was 0.73 eV off on average (36% of their size), mostly too low. That missed our marks, but beat predicting no change between like cases. HSE06's isotropic hyperfine couplings were a median of 22% from 9 measured ones. That missed our marks, but beat predicting no change between like cases. A 4×4 k-mesh moved r²SCAN's formation energies of seven defects by up to 0.03 eV (about 1%) in a stack on Si that is 12 Å wide, and a Si vacancy's by 0.18 eV (about 5%) in one of 11 Å. The search for forms had one round unless the method says two, and it can miss a lower one, above all in a glass. After one round, a harder search put some charge over 0.1 eV lower in r²SCAN in 18 of 70 random defects, by 0.55 eV on average (19% of those formation energies) and up to 1.3. After two, a third round did so in 8 of 50 others, by 0.47 eV on average (23% of those formation energies) and up to 1.0. A state with fewer than two unpaired electrons had our DFT code's light search for lower electronic states, and its standard one lowered none of 180 such states. In 139 defects, VASP's r²SCAN levels on the same structures differed by 0.02 eV on average (0.8% of the first layer's HSE06 gap).", "notes": ["In HSE06 these atoms have left their sites in the clean stack, by up to 1.9 Å: in charge +4 and +3, In228. The energies and levels of such a charge include that rearrangement.", "In charge +3 the atoms ended in different forms in HSE06 and r²SCAN, so part of their difference is one of structure.", "A cell of twice the area moves HSE06's energy of charge +2 by +0.18 eV, so the values aren't converged to better than that.", "In charge +4 it lies 7.1 Å into the InAs from interface 2, the lower cation-terminated (001) face of InAs under HfO₂.", "At a level outside the gap of InAs, one of the two charges would in time give its carrier to those bands. It stays at the defect here, since this thin cell's gap is wider or its own atoms hold it."], "conventions": "Edges, levels and orbitals count from each functional's own valence edge of InAs, where that layer comes nearest to the defect. A formation energy has the Fermi level there, and exchanges atoms with tetragonal In and grey As. A solid element has its r²SCAN structure, with rVV10 for As, a dense k-mesh, and no spin unless it's Cr, Mn, Fe, Co or Ni. A hybrid's energy for a metal is a doubtful zero, as the program often warned there of an unstable state, and its search lowered Co and Ni by 0.1 to 0.3 eV an atom. Atoms keep their numbers in the clean stack. The near atoms' places count from the defect's centre, with z across the layers. Each is at its periodic image nearest that, so a bond may cross the cell's edge. An IAO charge is an atom's charge in our DFT code's intrinsic atomic orbitals. A distortion includes any shift of whole layers against each other, which so small a cell can exaggerate.", "the_site_in_the_clean_stack_in_HSE06": {"atoms": [{"atom": "As45", "bonds_angstrom": ["In 2.633", "In 2.639", "In 2.646", "In 2.651"], "bond_angles_degrees": [106.6, 109.4, 109.4, 110.0, 110.7, 110.8], "iao_charge": -0.26}]}, "band_edges_eV": {"HSE06": {"InAs": {"valence": 0.0, "conduction": 0.25}, "amorphous HfO₂": {"valence": -2.56, "conduction": 2.99}}, "HISS": {"InAs": {"valence": 0.0, "conduction": 0.55}, "amorphous HfO₂": {"valence": -3.06, "conduction": 3.3}}, "TASK": {"InAs": {"valence": 0.0, "conduction": 0.57}, "amorphous HfO₂": {"valence": -2.13, "conduction": 3.19}}, "r²SCAN": {"InAs": {"valence": 0.0, "conduction": -0.02}, "amorphous HfO₂": {"valence": -2.03, "conduction": 2.42}}}, "lowest held charges as the Fermi level rises through the gap of InAs": {"HSE06": ["+2", "+1", "0"], "HISS": ["+2", "+1", "0"], "TASK": ["+1", "0", "−1"], "r²SCAN": ["+1"]}, "charge_transition_levels": [{"charges": "+4/+3", "eV": {"HSE06": 0.01, "HISS": 0.09, "TASK": -0.21, "r²SCAN": -0.3}, "against InAs": {"in the gap": ["HSE06", "HISS"], "under the valence edge": ["TASK", "r²SCAN"]}, "in_HSE06": {"both_charges_can_be_the_lowest": false, "mass_weighted_distortion_angstrom_root_u": 29.6, "note": "The two charges differ in their bonds, so the distortion and any relaxation energy include that rebonding, which may have a barrier.", "from the edges of InAs, eV": {"over_valence": 0.01, "under_conduction": 0.24}, "from the edges of amorphous HfO₂, eV": {"over_valence": 2.57, "under_conduction": 2.99}, "at the fixed atoms of charge +3": {"vertical_level_eV": -0.57, "relaxation_energy_eV": 0.58}, "eV in a cell of twice the area": 0.11}}, {"charges": "+4/+2", "eV": {"HSE06": -0.13, "HISS": -0.05, "TASK": -0.36, "r²SCAN": -0.37}, "against InAs": {"under the valence edge": ["HSE06", "HISS", "TASK", "r²SCAN"]}, "in_HSE06": {"both_charges_can_be_the_lowest": true, "mass_weighted_distortion_angstrom_root_u": 21.9, "note": "The two charges differ in their bonds, so the distortion and any relaxation energy include that rebonding, which may have a barrier.", "from the edges of InAs, eV": {"over_valence": -0.13, "under_conduction": 0.37}, "from the edges of amorphous HfO₂, eV": {"over_valence": 2.43, "under_conduction": 3.12}, "eV in a cell of twice the area": -0.03}}, {"charges": "+3/+2", "eV": {"HSE06": -0.26, "HISS": -0.19, "TASK": -0.51, "r²SCAN": -0.44}, "against InAs": {"under the valence edge": ["HSE06", "HISS", "TASK", "r²SCAN"]}, "in_HSE06": {"both_charges_can_be_the_lowest": false, "note": "The two charges differ in their bonds, so the distortion and any relaxation energy include that rebonding, which may have a barrier.", "from the edges of InAs, eV": {"over_valence": -0.26, "under_conduction": 0.51}, "from the edges of amorphous HfO₂, eV": {"over_valence": 2.3, "under_conduction": 3.26}, "at the fixed atoms of charge +3": {"vertical_level_eV": 0.25, "relaxation_energy_eV": 0.52}, "at the fixed atoms of charge +2": {"vertical_level_eV": -0.57, "relaxation_energy_eV": 0.31}, "eV in a cell of twice the area": -0.16}}, {"charges": "+2/+1", "eV": {"HSE06": 0.0, "HISS": 0.05, "TASK": -0.13, "r²SCAN": -0.19}, "against InAs": {"in the gap": ["HSE06", "HISS"], "under the valence edge": ["TASK", "r²SCAN"]}, "in_HSE06": {"both_charges_can_be_the_lowest": true, "from the edges of InAs, eV": {"over_valence": 0.0, "under_conduction": 0.24}, "from the edges of amorphous HfO₂, eV": {"over_valence": 2.56, "under_conduction": 2.99}, "at the fixed atoms of charge +2": {"vertical_level_eV": 0.34, "relaxation_energy_eV": 0.34}, "at the fixed atoms of charge +1": {"vertical_level_eV": -0.25, "relaxation_energy_eV": 0.25}, "eV in a cell of twice the area": -0.07}}, {"charges": "+1/0", "eV": {"HSE06": 0.23, "HISS": 0.32, "TASK": 0.17, "r²SCAN": 0.07}, "against InAs": {"in the gap": ["HSE06", "HISS", "TASK"], "over the conduction edge": ["r²SCAN"]}, "in_HSE06": {"both_charges_can_be_the_lowest": true, "note": "The two charges differ in their bonds, so the distortion and any relaxation energy include that rebonding, which may have a barrier.", "from the edges of InAs, eV": {"over_valence": 0.23, "under_conduction": 0.02}, "from the edges of amorphous HfO₂, eV": {"over_valence": 2.79, "under_conduction": 2.77}, "at the fixed atoms of charge +1": {"vertical_level_eV": 0.49, "relaxation_energy_eV": 0.26}, "at the fixed atoms of charge 0": {"vertical_level_eV": -0.03, "relaxation_energy_eV": 0.26}, "eV in a cell of twice the area": 0.21}}, {"charges": "0/−1", "eV": {"HSE06": 0.58, "HISS": 0.66, "TASK": 0.54, "r²SCAN": 0.37}, "against InAs": {"over the conduction edge": ["HSE06", "HISS", "r²SCAN"], "in the gap": ["TASK"]}, "in_HSE06": {"both_charges_can_be_the_lowest": true, "from the edges of InAs, eV": {"over_valence": 0.58, "under_conduction": -0.34}, "from the edges of amorphous HfO₂, eV": {"over_valence": 3.14, "under_conduction": 2.41}, "at the fixed atoms of charge 0": {"vertical_level_eV": 0.92, "relaxation_energy_eV": 0.34}, "at the fixed atoms of charge −1": {"vertical_level_eV": 0.33, "relaxation_energy_eV": 0.26}, "eV in a cell of twice the area": 0.56}}, {"charges": "−1/−2", "eV": {"HSE06": 0.88, "HISS": 1.02, "TASK": 0.89, "r²SCAN": 0.7}, "against InAs": {"over the conduction edge": ["HSE06", "HISS", "TASK", "r²SCAN"]}, "in_HSE06": {"both_charges_can_be_the_lowest": true, "from the edges of InAs, eV": {"over_valence": 0.88, "under_conduction": -0.63}, "from the edges of amorphous HfO₂, eV": {"over_valence": 3.44, "under_conduction": 2.12}, "at the fixed atoms of charge −1": {"vertical_level_eV": 1.14, "relaxation_energy_eV": 0.27}, "at the fixed atoms of charge −2": {"vertical_level_eV": 0.64, "relaxation_energy_eV": 0.24}, "eV in a cell of twice the area": 0.81}}], "U = E(q+1) + E(q−1) − 2E(q), in eV, by q": {"+3": {"HSE06": -0.27, "HISS": -0.28, "TASK": -0.3, "r²SCAN": -0.13}, "+2": {"HSE06": 0.26, "HISS": 0.25, "TASK": 0.39, "r²SCAN": 0.24}, "+1": {"HSE06": 0.23, "HISS": 0.27, "TASK": 0.29, "r²SCAN": 0.26}, "0": {"HSE06": 0.35, "HISS": 0.34, "TASK": 0.38, "r²SCAN": 0.3}, "−1": {"HSE06": 0.3, "HISS": 0.35, "TASK": 0.35, "r²SCAN": 0.33}}, "charge_states": [{"charge": "+4", "formation_energy_eV": {"HSE06": 2.6, "HISS": 2.47, "r²SCAN": 3.25}, "in_HSE06": {"net_spin_moment_mu_B": 0, "atoms": [{"atom": "In228", "bonds_angstrom": {"As29": 2.883, "As30": 2.988, "In54": 3.068, "In40": 3.167, "In37": 3.252}, "iao_charge": 0.22}], "new_bonds_angstrom": {"As29–In228": 2.88, "As30–In228": 2.99, "In37–In228": 3.25, "In40–In228": 3.17, "In54–In228": 3.07, "In88–O95": 2.28}, "largest_move_of_a_host_atom_angstrom": {"within 5 Å": 0.68, "beyond": 0.59}, "included_correction_for_periodic_images_eV": 0.79, "near_atoms_angstrom": {"In228": [1.28, -1.16, -1.13], "In55": [-1.68, 1.81, 1.93], "In37": [-1.8, -1.88, -1.9], "In54": [2.05, -1.76, 1.78], "In40": [2.08, 1.83, -1.81], "As44": [-2.86, 3.0, -0.03], "As61": [0.15, -3.05, 2.92], "As42": [-2.94, -3.1, 0.07], "As26": [-2.94, 0.07, -3.14], "As29": [0.26, -3.05, -3.06], "As31": [0.21, 3.04, -3.09], "As58": [-3.0, 0.0, 3.19], "As63": [0.22, 3.02, 3.18], "As62": [3.22, 0.09, 3.13], "As30": [3.24, -0.13, -3.14], "As48": [3.33, 3.05, 0.06], "As46": [3.36, -3.15, -0.05]}}, "change of HSE06's formation energy in a cell of twice the area, eV": -0.01, "higher_forms_without_the_electronic_search": {"r²SCAN": [{"eV_higher": 0.03, "net_spin_moment_mu_B": 0, "new_bonds_angstrom": {"As26–In228": 3.02, "As31–In228": 3.03, "In37–In228": 3.16, "In40–In228": 3.17, "As44–In228": 3.0, "In55–In228": 3.23}}, {"eV_higher": 0.06, "net_spin_moment_mu_B": 0, "new_bonds_angstrom": {"In37–In228": 3.2, "As42–In228": 2.97, "In54–In228": 3.23, "In55–In228": 3.08, "As61–In228": 2.91}}]}}, {"charge": "+3", "formation_energy_eV": {"HSE06": 2.61, "HISS": 2.56, "r²SCAN": 2.95}, "in_HSE06": {"net_spin_moment_mu_B": 1, "atoms": [{"atom": "In228", "bonds_angstrom": {"In37": 2.927, "In40": 2.927, "In55": 3.159}, "bond_angles_degrees": [117.6, 119.2, 119.7], "iao_charge": 0.21}], "new_bonds_angstrom": {"In37–In228": 2.93, "In40–In228": 2.93, "In55–In228": 3.16, "In88–O95": 2.29}, "largest_move_of_a_host_atom_angstrom": {"within 5 Å": 0.73, "beyond": 0.34}, "hirshfeld_spins": {"In228": 0.24, "In40": 0.14, "In37": 0.14, "As26": 0.07}, "hyperfine_couplings_MHz": [{"atom": "In228", "isotope": "In-115", "isotropic": -389.2, "principal_values": [-525.4, -498.9, -143.3]}, {"atom": "In40", "isotope": "In-115", "isotropic": 206.9, "principal_values": [141.7, 145.4, 333.7]}, {"atom": "In37", "isotope": "In-115", "isotropic": 199.9, "principal_values": [134.3, 138.2, 327.1]}, {"atom": "As26", "isotope": "As-75", "isotropic": 90.0, "principal_values": [63.7, 66.7, 139.5]}], "localised_orbitals": [{"eV": -0.48, "spin": "up", "filling": 1.0, "share_on_the_near_atoms": 0.7, "largest_shares": {"In228": 0.21, "In40": 0.11, "In37": 0.11, "As26": 0.07}}, {"eV": 0.22, "spin": "down", "filling": 0.0, "share_on_the_near_atoms": 0.7, "largest_shares": {"In228": 0.21, "In40": 0.13, "In37": 0.12, "As26": 0.06}}, {"eV": 0.38, "spin": "up", "filling": 0.0, "share_on_the_near_atoms": 0.7, "largest_shares": {"In228": 0.23, "In55": 0.15, "As44": 0.07, "In40": 0.04}}, {"eV": 0.48, "spin": "down", "filling": 0.0, "share_on_the_near_atoms": 0.7, "largest_shares": {"In228": 0.23, "In55": 0.16, "As44": 0.06, "In40": 0.04}}], "included_correction_for_periodic_images_eV": 0.45, "near_atoms_angstrom": {"In228": [-0.58, 0.75, -0.66], "In37": [-1.6, -1.79, -1.7], "In40": [2.01, 1.68, -1.65], "In54": [2.1, -1.81, 1.7], "In55": [-1.7, 1.85, 2.08], "As44": [-2.77, 2.93, -0.07], "As61": [0.16, -3.02, 2.87], "As26": [-2.91, 0.01, -3.13], "As42": [-2.96, -3.12, 0.05], "As29": [0.24, -3.06, -3.04], "As31": [0.27, 3.04, -3.09], "As58": [-3.03, -0.01, 3.21], "As63": [0.26, 3.07, 3.2], "As62": [3.21, 0.08, 3.08], "As30": [3.24, -0.08, -3.11], "As48": [3.36, 3.08, 0.04], "As46": [3.38, -3.16, -0.09]}}, "change of HSE06's formation energy in a cell of twice the area, eV": 0.09, "higher_forms_without_the_electronic_search": {"r²SCAN": [{"eV_higher": 0.1, "net_spin_moment_mu_B": 1, "new_bonds_angstrom": {"In37–In228": 2.89, "In54–In228": 3.09, "In55–In228": 2.91}}, {"eV_higher": 0.21, "net_spin_moment_mu_B": 1, "new_bonds_angstrom": {"As29–In228": 3.03, "In37–In228": 3.11, "In40–In228": 2.87, "In54–In228": 2.89}}]}}, {"charge": "+2", "formation_energy_eV": {"HSE06": 2.35, "HISS": 2.37, "r²SCAN": 2.52}, "in_HSE06": {"net_spin_moment_mu_B": 0, "atoms": [{"atom": "In228", "bonds_angstrom": {"In37": 2.758, "In40": 2.808, "In54": 3.21}, "bond_angles_degrees": [97.3, 112.2, 123.9], "iao_charge": 0.12}], "new_bonds_angstrom": {"In37–In228": 2.76, "In40–In228": 2.81, "In54–In228": 3.21, "In88–O95": 2.3}, "largest_move_of_a_host_atom_angstrom": {"within 5 Å": 0.55, "beyond": 0.32}, "localised_orbitals": [{"eV": -0.49, "spin": "both", "filling": 1.0, "share_on_the_near_atoms": 0.68, "largest_shares": {"In228": 0.2, "In37": 0.1, "In40": 0.1, "As26": 0.04}}, {"eV": 0.32, "spin": "both", "filling": 0.0, "share_on_the_near_atoms": 0.71, "largest_shares": {"In228": 0.25, "In55": 0.1, "In40": 0.06, "In54": 0.05}}, {"eV": 0.55, "spin": "both", "filling": 0.0, "share_on_the_near_atoms": 0.77, "largest_shares": {"In228": 0.27, "In54": 0.14, "In55": 0.08, "As44": 0.06}}], "included_correction_for_periodic_images_eV": 0.18, "near_atoms_angstrom": {"In228": [0.1, -0.06, -0.21], "In37": [-1.64, -1.72, -1.57], "In40": [2.01, 1.58, -1.46], "In55": [-1.67, 1.79, 1.87], "In54": [2.14, -1.7, 1.65], "As61": [0.19, -2.97, 2.81], "As44": [-2.85, 2.99, -0.08], "As31": [0.31, 2.95, -2.99], "As29": [0.18, -3.04, -3.0], "As26": [-2.93, -0.03, -3.12], "As58": [-3.0, 0.0, 3.16], "As63": [0.24, 3.02, 3.14], "As42": [-3.03, -3.19, 0.04], "As30": [3.25, -0.06, -3.11], "As62": [3.26, 0.1, 3.12], "As46": [3.37, -3.14, -0.1], "As48": [3.41, 3.11, 0.04]}}, "change of HSE06's formation energy in a cell of twice the area, eV": 0.18, "higher_forms_without_the_electronic_search": {"HSE06": [{"eV_higher": 0.03, "net_spin_moment_mu_B": 2, "new_bonds_angstrom": {"In37–In228": 2.91, "In40–In228": 2.92, "In55–In228": 2.89, "In88–O95": 2.33}}], "r²SCAN": [{"eV_higher": 0.01, "net_spin_moment_mu_B": 2, "new_bonds_angstrom": {"In37–In228": 2.89, "In40–In228": 2.91, "In54–In228": 3.14, "In55–In228": 2.88}}]}}, {"charge": "+1", "formation_energy_eV": {"HSE06": 2.35, "HISS": 2.42, "r²SCAN": 2.33}, "in_HSE06": {"net_spin_moment_mu_B": 1, "atoms": [{"atom": "In228", "bonds_angstrom": {"In37": 2.755, "In40": 2.77, "In55": 2.873, "In54": 3.237}, "bond_angles_degrees": [95.2, 107.3, 107.4, 113.4, 114.8, 116.3], "iao_charge": -0.02}], "new_bonds_angstrom": {"In37–In228": 2.76, "In40–In228": 2.77, "In54–In228": 3.24, "In55–In228": 2.87, "In88–O95": 2.38}, "largest_move_of_a_host_atom_angstrom": {"within 5 Å": 0.43, "beyond": 0.25}, "hirshfeld_spins": {"In228": 0.26, "In55": 0.17, "In37": 0.07, "As63": 0.05}, "hyperfine_couplings_MHz": [{"atom": "In55", "isotope": "In-115", "isotropic": 289.1, "principal_values": [203.4, 204.4, 459.5]}, {"atom": "In228", "isotope": "In-115", "isotropic": -201.5, "principal_values": [-339.8, -331.7, 66.9]}, {"atom": "In37", "isotope": "In-115", "isotropic": 152.2, "principal_values": [117.5, 121.2, 217.7]}, {"atom": "As63", "isotope": "As-75", "isotropic": 46.9, "principal_values": [26.4, 29.1, 85.1]}], "localised_orbitals": [{"eV": -0.33, "spin": "up", "filling": 1.0, "share_on_the_near_atoms": 0.69, "largest_shares": {"In228": 0.2, "In40": 0.11, "In37": 0.11, "As26": 0.04}}, {"eV": -0.23, "spin": "down", "filling": 1.0, "share_on_the_near_atoms": 0.7, "largest_shares": {"In228": 0.21, "In40": 0.12, "In37": 0.1, "As48": 0.04}}, {"eV": 0.45, "spin": "down", "filling": 0.0, "share_on_the_near_atoms": 0.72, "largest_shares": {"In228": 0.22, "In55": 0.15, "In37": 0.07, "As63": 0.05}}, {"eV": 0.7, "spin": "up", "filling": 0.0, "share_on_the_near_atoms": 0.74, "largest_shares": {"In228": 0.24, "In54": 0.19, "As61": 0.05, "As46": 0.05}}, {"eV": 0.78, "spin": "down", "filling": 0.0, "share_on_the_near_atoms": 0.75, "largest_shares": {"In228": 0.24, "In54": 0.19, "As46": 0.05, "As61": 0.05}}], "included_correction_for_periodic_images_eV": 0.04, "near_atoms_angstrom": {"In228": [0.01, 0.05, -0.08], "In37": [-1.51, -1.7, -1.56], "In40": [1.95, 1.47, -1.46], "In55": [-1.52, 1.61, 1.79], "In54": [2.11, -1.72, 1.64], "As61": [0.18, -2.98, 2.83], "As44": [-2.84, 2.99, -0.02], "As31": [0.33, 2.95, -2.99], "As26": [-2.9, -0.03, -3.09], "As29": [0.21, -3.08, -3.03], "As42": [-2.99, -3.15, 0.02], "As63": [0.19, 3.04, 3.17], "As58": [-3.03, 0.03, 3.19], "As62": [3.24, 0.1, 3.1], "As30": [3.29, -0.06, -3.13], "As48": [3.37, 3.07, 0.02], "As46": [3.37, -3.14, -0.11]}}, "change of HSE06's formation energy in a cell of twice the area, eV": 0.11}, {"charge": "0", "formation_energy_eV": {"HSE06": 2.58, "HISS": 2.74, "r²SCAN": 2.39}, "in_HSE06": {"net_spin_moment_mu_B": 0, "atoms": [{"atom": "In228", "bonds_angstrom": {"In37": 2.701, "In55": 2.713, "In40": 2.759, "In54": 3.127}, "bond_angles_degrees": [93.1, 107.2, 109.7, 110.0, 116.1, 117.7], "iao_charge": -0.14}], "new_bonds_angstrom": {"In37–In228": 2.7, "In40–In228": 2.76, "In54–In228": 3.13, "In55–In228": 2.71}, "largest_move_of_a_host_atom_angstrom": {"within 5 Å": 0.4, "beyond": 0.12}, "localised_orbitals": [{"eV": 0.03, "spin": "both", "filling": 1.0, "share_on_the_near_atoms": 0.7, "largest_shares": {"In228": 0.19, "In55": 0.13, "In37": 0.07, "As63": 0.05}}, {"eV": 0.89, "spin": "both", "filling": 0.0, "share_on_the_near_atoms": 0.72, "largest_shares": {"In228": 0.22, "In54": 0.19, "As61": 0.05, "As46": 0.05}}], "included_correction_for_periodic_images_eV": 0.0, "near_atoms_angstrom": {"In228": [0.0, 0.0, 0.0], "In37": [-1.4, -1.66, -1.61], "In55": [-1.39, 1.49, 1.79], "In40": [1.92, 1.33, -1.46], "In54": [2.12, -1.64, 1.62], "As61": [0.19, -2.95, 2.81], "As44": [-2.81, 2.96, 0.05], "As31": [0.33, 2.92, -2.96], "As26": [-2.9, -0.04, -3.1], "As42": [-2.94, -3.1, -0.02], "As29": [0.22, -3.14, -3.08], "As58": [-3.05, 0.06, 3.21], "As63": [0.17, 3.08, 3.2], "As48": [3.32, 3.03, 0.0], "As62": [3.27, 0.13, 3.12], "As30": [3.32, -0.09, -3.16], "As46": [3.36, -3.13, -0.11]}}, "change of HSE06's formation energy in a cell of twice the area, eV": 0.1}, {"charge": "−1", "formation_energy_eV": {"HSE06": 3.16, "HISS": 3.4, "r²SCAN": 2.76}, "in_HSE06": {"net_spin_moment_mu_B": 1, "atoms": [{"atom": "In228", "bonds_angstrom": {"In37": 2.692, "In55": 2.707, "In40": 2.71, "In54": 2.824}, "bond_angles_degrees": [101.0, 108.4, 109.1, 109.8, 113.2, 114.7], "iao_charge": -0.28}], "new_bonds_angstrom": {"In37–In228": 2.69, "In40–In228": 2.71, "In54–In228": 2.82, "In55–In228": 2.71}, "largest_move_of_a_host_atom_angstrom": {"within 5 Å": 0.16, "beyond": 0.08}, "hirshfeld_spins": {"In228": 0.24, "In54": 0.21, "As46": 0.06, "As44": 0.06}, "hyperfine_couplings_MHz": [{"atom": "In54", "isotope": "In-115", "isotropic": 870.5, "principal_values": [769.7, 772.4, 1069.4]}, {"atom": "In228", "isotope": "In-115", "isotropic": -83.6, "principal_values": [-203.8, -203.3, 156.4]}, {"atom": "In55", "isotope": "In-115", "isotropic": 97.1, "principal_values": [75.0, 79.1, 137.4]}, {"atom": "As61", "isotope": "As-75", "isotropic": 79.7, "principal_values": [62.1, 64.7, 112.4]}], "localised_orbitals": [{"eV": 0.21, "spin": "down", "filling": 1.0, "share_on_the_near_atoms": 0.7, "largest_shares": {"In228": 0.2, "In40": 0.13, "In37": 0.11, "As48": 0.05}}, {"eV": 0.22, "spin": "up", "filling": 1.0, "share_on_the_near_atoms": 0.7, "largest_shares": {"In228": 0.19, "In55": 0.1, "In37": 0.08, "As29": 0.04}}, {"eV": 0.31, "spin": "down", "filling": 1.0, "share_on_the_near_atoms": 0.71, "largest_shares": {"In228": 0.19, "In55": 0.13, "In37": 0.07, "As63": 0.05}}, {"eV": 0.37, "spin": "up", "filling": 1.0, "share_on_the_near_atoms": 0.71, "largest_shares": {"In228": 0.18, "In54": 0.13, "As44": 0.07, "As46": 0.06}}, {"eV": 1.08, "spin": "down", "filling": 0.0, "share_on_the_near_atoms": 0.74, "largest_shares": {"In228": 0.2, "In54": 0.19, "As46": 0.06, "As44": 0.05}}], "included_correction_for_periodic_images_eV": 0.05, "near_atoms_angstrom": {"In228": [0.12, 0.0, 0.0], "In37": [-1.36, -1.59, -1.59], "In55": [-1.37, 1.48, 1.71], "In40": [1.84, 1.43, -1.53], "In54": [1.91, -1.56, 1.52], "As44": [-2.82, 2.98, 0.03], "As61": [0.23, -3.05, 2.89], "As42": [-2.91, -3.08, -0.01], "As26": [-2.9, -0.02, -3.1], "As31": [0.32, 3.02, -3.04], "As29": [0.23, -3.12, -3.07], "As58": [-3.0, 0.05, 3.19], "As63": [0.18, 3.05, 3.19], "As48": [3.31, 3.02, -0.01], "As62": [3.25, 0.06, 3.11], "As30": [3.31, -0.06, -3.14], "As46": [3.35, -3.13, -0.05]}}, "change of HSE06's formation energy in a cell of twice the area, eV": 0.07}, {"charge": "−2", "formation_energy_eV": {"HSE06": 4.04, "HISS": 4.42, "r²SCAN": 3.46}, "in_HSE06": {"net_spin_moment_mu_B": 0, "atoms": [{"atom": "In228", "bonds_angstrom": {"In54": 2.665, "In55": 2.67, "In40": 2.681, "In37": 2.682}, "bond_angles_degrees": [105.5, 106.9, 109.1, 110.1, 111.4, 113.6], "iao_charge": -0.4}], "new_bonds_angstrom": {"In37–In228": 2.68, "In40–In228": 2.68, "In54–In228": 2.66, "In55–In228": 2.67}, "largest_move_of_a_host_atom_angstrom": {"within 5 Å": 0.09, "beyond": 0.13}, "localised_orbitals": [{"eV": 0.43, "spin": "both", "filling": 1.0, "share_on_the_near_atoms": 0.7, "largest_shares": {"In228": 0.19, "In40": 0.13, "In37": 0.11, "As48": 0.05}}, {"eV": 0.53, "spin": "both", "filling": 1.0, "share_on_the_near_atoms": 0.71, "largest_shares": {"In228": 0.19, "In55": 0.11, "In37": 0.09, "In40": 0.05}}, {"eV": 0.7, "spin": "both", "filling": 1.0, "share_on_the_near_atoms": 0.74, "largest_shares": {"In228": 0.19, "In54": 0.16, "As46": 0.07, "As44": 0.07}}], "included_correction_for_periodic_images_eV": 0.21, "near_atoms_angstrom": {"In228": [0.17, -0.01, 0.04], "In37": [-1.34, -1.54, -1.56], "In55": [-1.38, 1.51, 1.59], "In40": [1.74, 1.48, -1.54], "In54": [1.84, -1.57, 1.42], "As44": [-2.88, 3.03, 0.01], "As42": [-2.88, -3.07, -0.01], "As26": [-2.9, -0.01, -3.1], "As61": [0.28, -3.11, 2.92], "As58": [-2.96, 0.06, 3.15], "As29": [0.24, -3.11, -3.05], "As31": [0.3, 3.08, -3.09], "As63": [0.17, 3.02, 3.17], "As48": [3.3, 3.0, -0.02], "As62": [3.24, -0.02, 3.1], "As30": [3.28, -0.04, -3.11], "As46": [3.38, -3.17, -0.01]}}, "change of HSE06's formation energy in a cell of twice the area, eV": 0.0}], "to_add_to_HSE06's_formation_energies_eV": {"with In from InAs that is in equilibrium with the element As": 0.72, "with As from InAs that is in equilibrium with the element In": -0.72}, "agreement_of_the_functionals": {"formation_energies_of_one_sign": "7 of 7"}, "run_times": ["r²SCAN relaxation in our DFT code (227 atoms): 196 s on 16 vCPUs (AMD EPYC).", "search of the defect's forms with the learned potential PET-MAD, 2 runs (227 atoms): 114 to 156 s each on 16 vCPUs (AMD EPYC).", "r²SCAN single point with a search for lower states in our DFT code (227 atoms): 218 s on 32 vCPUs (AMD EPYC).", "r²SCAN rough single points on the proposed forms in our DFT code, 2 runs (227 atoms): 53 to 211 s each on 16 vCPUs (AMD EPYC).", "r²SCAN relaxation in our DFT code, 37 runs (227 atoms): 15 to 48 s each on one H100.", "relaxations with a learned potential, and not DFT, 14 runs (227 atoms): 4 to 13 s each on one shared H100.", "r²SCAN single point with a search for lower states in our DFT code, 8 runs (227 atoms): 20 to 33 s each on one H100.", "HSE06 relaxation in our DFT code (227 atoms): 31 s on one H200.", "HSE06 single point with a search for lower states in our DFT code (227 atoms): 84 s on one H200.", "HSE06 relaxation in our DFT code, 19 runs (227 to 454 atoms): 28 to 531 s each on one H100.", "HSE06 single point with a search for lower states in our DFT code, 18 runs (227 atoms): 72 to 733 s each on one H100.", "HISS single point with a search for lower states in our DFT code, 7 runs (227 atoms): 96 to 128 s each on one H100.", "HISS single point with a search for lower states in our DFT code (227 atoms): 124 s on one H200.", "TASK single point with a search for lower states in our DFT code, 7 runs (227 atoms): 22 to 39 s each on one H100.", "TASK single point with a search for lower states in our DFT code (227 atoms): 225 s on 32 vCPUs (AMD EPYC).", "HSE06 relaxation in our DFT code (454 atoms): 1,822 s on 60 vCPUs (AMD EPYC)."]}